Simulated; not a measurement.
{"property": "adsorption energy", "adsorbate": "GaMe3", "adsorbate_name": "trimethylgallium", "adsorbate_formula": "C3H9Ga", "surface": "bare Ir(111)", "series": ["Adsorption of compounds of Ga on bare Ir(111), changing the ligands", "Adsorption of the compounds MMe3 on bare Ir(111), changing the central atom M", "Adsorption of GaMe3 on the close-packed faces of bare metals, changing the metal"], "definition": "The energy of the slab with one adsorbate, less those of the relaxed clean slab and the free adsorbate, so that a negative one means binding. It has no zero-point, thermal or spin–orbit term.", "method": "Plane-wave PAW DFT, with a dipole correction and Gaussian smearing of 0.2 eV, extrapolated to none. r²SCAN+rVV10 relaxed the slabs at a cutoff of 570 eV with a shifted 2×2 mesh, and their energies are single points with a shifted 3×3 mesh. rev-vdW-DF2 and vdW-DF2 each relaxed the lowest structure and its references again, with no search of its own (so a looser form may be lower in it) and with the slab scaled to its own lattice, at 510 eV (570 for vdW-DF2). The free adsorbate is in a box, at Γ with 0.01 eV of smearing, relaxed from a conformer that the learned potential OrbMol chose. The DFT code's cutoffs are the middle of a smooth edge, and its single points have its search for lower electronic states. The slab's runs have no spin.", "slab": "The slab was cut from the bulk crystal, with 4 atomic layers. The lowest 2 are held at the bulk's places. Its cell has 64 Ir, and one adsorbate on one side, which is 0.98 per nm².", "search": "The learned potential PET-MAD with D3 and another learned potential proposed poses from 240 starts and 48 further moves. DFT took a few steps in 20 trials, and went on to relax 10. The search was for the whole molecule, and didn't look for its reactions, whose products may lie much lower. Whichever whole structure was lowest was relaxed further, with a tolerance of 0.005 eV/Å, and 1 that then reacted was dropped, with any similar ones. Starts were put in contact, so a barrier may lie between the gas and a structure here.", "known_errors": "Against 21 measured energies of atoms, CH₃, CO and NO on late transition metals, most at a higher coverage than ours, r²SCAN+rVV10 failed our check. It missed them by 0.55 eV on average (23% of their mean), always binding too strongly, and changes between like cases by 0.14 eV (38%). The other methods' errors in the energies were 20% in rev-vdW-DF2, 8% in vdW-DF2 and 8% in RPBE. For CO and NO alone r²SCAN+rVV10's error was 51%, and it put CO on another site on 4 of 5 metals where it is measured on top. None of those adsorbates had Ga. Against the RPA on its own structures, on Cu, Ru, Mo and TiN, r²SCAN+rVV10 bound molecules more strongly by 0.42 eV on average (44%, in 38 cases), and atoms and radicals by 0.45 eV (12%, in 17). rev-vdW-DF2 did so by 21% and 13%. In 70 random cases, two searches that were at least as thorough as this one differed by over 0.05 eV in five (by up to 1.2 eV, or about 50%), and in a sixth only one of them found a minimum with the molecule whole. So a lower structure is missed in a few per cent or more. In 25 cases, 1.3 to 2 times the area moved the energy by 0.02 eV on average (1%), and 0.19 at most. On ten metallic faces two more held layers moved CO's and O's energies by 0.06 eV on average (2%), and by 0.13 at most. ", "outcome": "Each start reacted when DFT relaxed it, or ended in or near a structure that reacted when it was relaxed further, so there is no value for the whole adsorbate. The rest is for the lowest product of those starts or of the same at other sites, which needn't be the lowest that there is.", "energy_of_that_product_eV": {"r²SCAN+rVV10": -3.21, "rev-vdW-DF2": -2.89}, "in_r²SCAN+rVV10": {"geometry": {"about": "A bond here is a distance within 0.4 Å of the sum of two covalent radii, or 0.3 Å with H.", "binding": "It is split into CH3Ga (bonded to the surface's Ir) and 2 × CH3 (bonded to the surface's Ir). Within the adsorbate 2 Ga–C bonds opened.", "bonds_to_the_surface": {"adsorbate Ga (which had bonds to 3 C) to surface Ir": {"ang": [2.49, 2.52, 2.53], "bond_index_ICOBI": [0.51, 0.48, 0.46]}, "adsorbate C (which had bonds to 1 Ga and 3 H) to surface Ir": {"ang": [2.11, 2.12], "bond_index_ICOBI": [0.68, 0.68]}}, "height_of_its_lowest_Ga_over_the_outermost_Ir_ang": 1.96, "its_most_changed_bonds_free_and_adsorbed_ang": {"Ga–C": [[1.96, 1.938]]}, "largest_move_in_the_slab_but_for_H_ang": {"Ir": 0.14}, "shortest_distance_to_its_periodic_images_ang": 5.09}, "rVV10's_term_within_the_whole_eV": -0.64, "bader_charges_e": {"net_on_the_adsorbate's_atoms": 0.34, "at_its_closest_bonds_before_and_after": {"adsorbate Ga (which had bonds to 3 C)": [1.31, 0.94], "adsorbate C (which had bonds to 1 Ga and 3 H)": [-0.41, -0.14], "surface Ir": [-0.07, -0.25]}}, "dipole_of_the_free_adsorbate_debye": 0.0, "work_function_clean_and_covered_eV": [5.63, 4.83], "d_band_centre_of_the_clean_site_from_the_fermi_level_eV": {"Ir": -2.32}, "other_relaxed_structures": [{"binding": "It is split into CH3Ga (bonded to the surface's Ir) and 2 × CH3 (bonded to the surface's Ir). Within the adsorbate 2 Ga–C bonds opened.", "energy_from_the_same_zero_eV": -3.01}], "structure": {"about": "In Å, from the slab's nearest atom, with z along the outward normal.", "cell_ang": [[10.844, 0.0, 0.0], [-5.422, 9.391, 0.0], [0.0, 0.0, 28.0]], "adsorbate": ["Ga -2.77 -3.11 1.86", "C 0.01 0.04 2.11", "H -1.00 0.20 2.48", "H 0.39 -0.91 2.49", "H 0.66 0.85 2.46", "C -2.74 -3.06 3.80", "H -1.97 -3.74 4.18", "H -3.71 -3.35 4.18", "H -2.51 -2.04 4.12", "C 0.19 -4.81 2.13", "H -0.67 -5.35 2.53", "H 0.21 -3.80 2.53", "H 1.11 -5.32 2.43"], "nearest_atoms_of_the_slab": ["Ir 0.00 0.00 0.00", "Ir 0.02 -4.72 0.03", "Ir -4.12 -2.32 -0.08", "Ir -2.72 -4.73 -0.06", "Ir -1.34 -2.33 -0.08", "Ir 1.35 2.36 -0.13", "Ir 2.72 -4.70 -0.13", "Ir 1.36 -7.06 -0.12", "Ir -2.73 0.01 -0.12", "Ir 1.36 -2.35 -0.13", "Ir -1.37 -7.05 -0.12", "Ir -1.36 2.36 -0.12", "Ir 2.72 0.00 -0.12", "Ir -5.44 -4.71 -0.11"]}}, "as_the_other_functionals_relaxed_it": {"rev-vdW-DF2": {"lattice_longer_by_percent": 0.6, "bond_from_its_Ga_to_Ir_ang": 2.5}, "vdW-DF2": {"lattice_longer_by_percent": 4.0, "bond_from_its_Ga_to_Ir_ang": 2.55}}, "orbital_levels_from_the_vacuum_eV": {"about": "An empty level within 1.2 eV of the vacuum is left out.", "r²SCAN+rVV10": {"free_adsorbate": {"highest_filled": -6.41}}}, "runs_below": "They are those on the slab with its adsorbate, and any that ran out of memory. The references' had like inputs, and are left out with their warnings. The first steps were stopped after six on purpose, which the DFT code can call a failure.", "run_times": ["relaxations with a learned potential, and not DFT (77 atoms): 32 s on one shared H100.", "search for poses with the learned potential PET-MAD-S 1.6.0 and D3 (77 atoms): 901 s on 16 vCPUs (AMD EPYC).", "r²SCAN+rVV10 first steps from several poses in the DFT code, 6 runs (77 atoms): 610 to 1,225 s each on 8 vCPUs (AMD EPYC).", "r²SCAN+rVV10 relaxation, 11 runs (77 atoms): 113 to 1,710 s each on 8 vCPUs (AMD EPYC, Intel Xeon).", "r²SCAN+rVV10 single point, 4 runs (77 atoms): 488 to 1,018 s each on 8 vCPUs (AMD EPYC, Intel Xeon).", "rev-vdW-DF2 relaxation (77 atoms): 582 s on 8 vCPUs (AMD EPYC).", "rev-vdW-DF2 single point (77 atoms): 114 s on 8 vCPUs (AMD EPYC).", "vdW-DF2 relaxation (77 atoms): 555 s on 8 vCPUs (AMD EPYC).", "vdW-DF2 single point (77 atoms): 172 s on 8 vCPUs (AMD EPYC)."]}